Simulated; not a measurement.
{"formula": "Fe2O3", "space_group": "R-3c", "property": "the thermal expansion, the Grüneisen parameter, and the volume and bulk modulus when warm", "method": {"name": "quasi-harmonic phonons, starting from the crystal as relaxed in r²SCAN+U (U = 2.5 eV on Fe)", "program": "The DFT code; the learned potential PET-OMat", "settings": {"functional": "PBEsol", "axes": false}, "run_in": "PBEsol", "by_quantity": ["bulk modulus: PBEsol, Reuss's bound at 300 K, on the crystal relaxed again in that", "Grüneisen parameter: PBEsol, quasi-harmonic to first order, at 300 K, on the crystal relaxed again in that", "heat capacity: PBEsol, quasi-harmonic to first order, at constant pressure, with the electrons' part, if any, at 300 K, on the crystal relaxed again in that", "linear thermal expansion: PBEsol, quasi-harmonic to first order, at 300 K, on the crystal relaxed again in that; a mean over directions", "mean linear thermal expansion: PBEsol, quasi-harmonic to first order, on the crystal relaxed again in that; a mean over directions"], "in_general": "Phonons at a few wavevectors are calculated with the crystal pulled and pushed, after relaxing it in the chosen functional. Grüneisen's relation gives the expansion, at the volume of 0 K. Further anharmonicity and magnetic disorder are left out. For 50 simple crystals at 300 K, PBEsol and r²SCAN were typically 5–10% off measurement, and one time in ten a quarter off (Adachi, 2009; Corruccini and Gniewek, 1961; others). The DFT code gives the forces and stresses. Our own scripts take the compliance and the phonons by finite differences, and sum over the modes. Learned potentials, on structures that they relaxed, usually guide the choice of wavevectors and swelling.", "caveats": ["Learned potentials only chose its wavevectors and screened its stability.", "This first-order formula was chosen here over the full quasi-harmonic one because it matched measured expansions better, and this crystal may have been among those compared."]}, "structure": {"cell": {"a": 5.048, "c": 13.785}, "sites": [["Fe", "12c", 0, 0, 0.145], ["O", "18e", 0.3055, 0, 0.25]], "relaxed_in": "r²SCAN+U (U = 2.5 eV on Fe)", "starting_structure": "a measured one from the Crystallography Open Database"}, "values": {"mean_linear_thermal_expansion_at_300_K_by_PBEsol_in_10⁻⁶/K": 9.5, "mean_linear_thermal_expansion_from_300_to_1000_K_by_PBEsol_in_10⁻⁶/K": 11.0, "mean_Grüneisen_parameter_at_300_K_by_PBEsol": 1.43, "thermal_pressure_coefficient_at_300_K_by_PBEsol_in_MPa/K": 4.9, "Reuss_bulk_modulus_at_300_K_by_PBEsol_in_GPa": "171.0 (and 174.3 at 0 K without vibrations)", "heat_capacity_at_constant_pressure_at_300_K_by_PBEsol_in_J/(K·mol_of_atoms)": 20.1, "volume_at_300_K_with_vibrations_by_PBEsol_in_Å³_per_atom": "9.66 (and 9.53 without them)", "mean_linear_thermal_expansion_at_300_K_in_the_full_quasi-harmonic_approximation_by_PBEsol_in_10⁻⁶/K": 9.7, "share_of_the_positive_part_of_the_expansion_at_300_K_that_modes_with_a_negative_Grüneisen_parameter_cancel_by_PBEsol_in_%": 0}, "notes_on_the_results": {"notes": ["Thermal expansion, quasi-harmonic to first order, in the DFT code with PBEsol, after relaxing the crystal again in that method, to 9.53 Å³ per atom. Its largest moment there is 3.13 μB, where r²SCAN+U gave 3.89. The phonons are frozen waves at one special wavevector, in a supercell of 20 atoms, with the crystal pulled and pushed by up to 0.8%. The wavevectors were chosen by the learned potential PET-OMat, which gives 8.1 × 10⁻⁶/K for the mean coefficient, on a structure that the potential relaxed and DFT didn't. In our tests such a set typically missed a denser one's mean coefficient by 1%, and one time in ten by 4%.", "At 300 K the mean linear coefficient is 9.5 × 10⁻⁶/K. The mean coefficient is 3.6 at 100 K, 7.6 at 200 K, 10.4 at 400 K, 10.8 at 500 K, 11.3 at 700 K, 11.5 at 1000 K and 11.6 at 1300 K, and averages 11.0 from 300 to 1000 K. The modes and the stiffness are kept as at 0 K, so a real crystal's coefficient usually rises further when hot.", "At 300 K the coefficient is the mean Grüneisen parameter, 1.43, times the heat capacity, 3.43 J/(K cm³), over three times the bulk modulus, 172.2 GPa by Reuss's bound, all at the volume that zero-point motion gives at 0 K. The first two multiply to the thermal pressure coefficient, by which the pressure rises at fixed volume: 4.90 MPa/K. The full quasi-harmonic approximation, which lets the crystal soften as it swells and here, as a simplification, takes each frequency as a straight line in the strain, gives 9.7 × 10⁻⁶/K, and in insulators tends to overshoot.", "The lowest third of the modes, at 186 cm⁻¹ on average and with 82% of their kinetic energy on Fe, have a Grüneisen parameter of 1.50, and add 3.9 × 10⁻⁶/K to the mean coefficient. For the middle third (317 cm⁻¹, 71% on O) those are 1.49 and 3.4, and for the highest (502 cm⁻¹, 91% on O) 1.24 and 2.2. In our test, a finer set of wavevectors typically moved such a parameter by under 0.1, but by up to 0.4, and a frequency by up to 6%. No mode at these wavevectors has a negative Grüneisen parameter.", "Zero-point motion changes the static crystal's volume by +0.83%, and warming to 300 K by a further +0.47%, which makes 9.66 Å³ per atom. That takes the bulk modulus from the static crystal's 174.3 GPa to 171.0. The heat capacity at 300 K is 19.8 J/(K·mol of atoms) at constant volume, and 20.1 at constant pressure.", "The calculated modes' frequencies follow, in cm⁻¹ at the volume of 0 K, with each one's Grüneisen parameter under an even pressure in brackets. At q = (1/2, 0, 1/2): 2 × 123 (1.74), 2 × 138 (1.90), 2 × 162 (1.48), 2 × 248 (1.35), 2 × 260 (0.97), 2 × 266 (1.57), 2 × 289 (0.79), 2 × 315 (1.57), 2 × 347 (1.87), 2 × 371 (1.69), 2 × 396 (0.80), 2 × 476 (1.36), 2 × 502 (1.61), 2 × 553 (1.24), 2 × 585 (1.28). Here q is in the reciprocal axes of the conventional cell.", "In DFT the crystal is stable at the wavevectors that were calculated, near the volume that zero-point motion gives it, and hasn't been tested elsewhere. It is stable throughout the zone in the learned potential PET-OMat, on a structure that the potential relaxed and DFT didn't. Left out are defects, melting and other changes of phase, and any anharmonicity beyond the modes' shift with strain. The spins keep their order at 0 K, so what its loss does to the volume, which makes Invar and other magnets shrink, is left out too."], "on_the_method": {"caveats": ["The wavevectors were chosen by the learned potential PET-OMat, which gives 8.1 × 10⁻⁶/K for the mean coefficient, on a structure that the potential relaxed and DFT didn't. In our tests such a set typically missed a denser one's mean coefficient by 1%, and one time in ten by 4%.", "For the middle third (317 cm⁻¹, 71% on O) those are 1.49 and 3.4, and for the highest (502 cm⁻¹, 91% on O) 1.24 and 2.2. In our test, a finer set of wavevectors typically moved such a parameter by under 0.1, but by up to 0.4, and a frequency by up to 6%."]}}, "run_times": {"this_calculation": ["PBEsol single point, 15 runs (10 atoms, spin-polarised): from 9 s (108 k-points) to 26 s (675 k-points) on 4 vCPUs (Intel Xeon), summing to 4.8 min.", "PBEsol single point, 16 runs (20 atoms, 320 k-points, spin-polarised): 28 to 78 s each on 16 vCPUs, summing to 14 min.", "PBEsol relaxation (10 atoms, 6×6×6 k-mesh, spin-polarised, 7 steps): 11 s on 16 vCPUs (AMD EPYC).", "The learned potential PET-OMat, relaxation, and quasi-harmonic phonons in supercells (10-atom unit cell): 27 s on 4 vCPUs (AMD EPYC).", "Together these used 4.1 vCPU-hours."]}}